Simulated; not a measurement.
{"case": "Ni in place of Ti at the interface of C54-TiSi₂(010) on Si(001)", "method": "The results below are calculated by density functional theory, and not measured. Each follows the name of its functional. The learned potential PET-MAD relaxed 243 starting structures. From its lowest, undistorted sites and displacements of the best, r²SCAN in our DFT code (PAW, 500 eV, Gaussian smearing of 0.1 eV) relaxed 28 to 0.02 eV/Å on a shifted 3×3 k-mesh, and gave the listed sites' values on 5×5. The slab has a dipole correction. Its two ends are held, at the distance that PET-MAD's relaxation or else the clean cell gave, unless r²SCAN's stress across it was over 0.3 GPa and so reset that. HSE06, also in our DFT code, ran on the whole cell at r²SCAN's structures. Its value is its difference from r²SCAN on 3×3, added to r²SCAN's. Taking that on 2×2 instead moves the energies and shifts that are given by up to 0.04 eV. For 4 of HSE06's sites our DFT code warned that a state with a gap or unpaired electrons might lie lower, which wasn't pursued. Band edges are the bulk crystal's in the same functional, placed in the cell by the potential at its atoms. For the lower density, only each region's lowest site, and any undistorted rival of a distorted one, were relaxed again by r²SCAN in a wider cell, with spin where they had it and values on 3×3. The meshes leave a change of under about 0.03 eV between the densities unresolved. A site has spin only where a moment is given. Nothing has spin–orbit coupling.", "check_against_measurements": "This method failed its check against measurements: r²SCAN missed 14 segregation and partition energies at silicides and germanides by 0.46 eV (root mean square), against 0.28 eV for guessing zero, though nearly all of those rest on one study each and about half weren't at equilibrium. Its shifts at the lowest site missed 22 measured changes in the effective barrier, mostly at unknown densities of dopant, by 0.26 eV, against 0.29 eV for guessing no change, and had the right sign for only 11 of the 15 that were 0.1 eV or more. No measurement tested the segregation energy from the semiconductor's interior, which site is lowest, the barriers themselves, or any value in HSE06 or at the lower density.", "numerical_checks": "In 24 cases at contacts, r²SCAN single points in VASP came within 0.08 eV of our DFT code's for one segregation energy each and any shift, and a finer k-mesh moved those by up to 0.04 eV. A longer search found no lower site for that energy but for a form of Se in Si that only a dense sheet can take. A slab thinner by a fifth moved four dopants' energies at one contact by up to 0.07 eV from the semiconductor's interior and 0.13 eV from the metal's.", "limits": "This is one ordered interface at 0 K, with one dopant atom in each cell. It has no steps, dislocations, vacancies, clusters or second phases, which can dominate a real sample, and nothing tests whether so much of the dopant would dissolve.", "interface": "Calculated figures here are r²SCAN's, unless another method is named. C54-TiSi₂ (space group Fddd, with a = 8.23, b = 4.78 and c = 8.52 Å before straining) is laid with its (010) face on Si(001), and its [1 0 0] direction along the semiconductor's [3 1 0]. The semiconductor has r²SCAN's own lattice, and the contact is strained to fit it, by +4.6% along that direction and +1.0% across it. That leaves it under a mean tension of 5.6 GPa, which a relaxed film lacks. That stress lowers a dopant's energy inside the contact by about 0.17 eV for each 5 Å³ that it adds, and does the opposite for one that shrinks the crystal. This orientation was picked because it fits a small cell, and needn't be the one in which a real film grows. The Si ends in a plane of 5 Si, with 1 bond between those atoms. The next plane has 1 Ti, and the one over it 4 Si and 2 Ti. The bonds from the semiconductor to the contact, up to 1.2 times the sum of the covalent radii, are 18 Si–Ti of 2.52 to 3.15 Å and 6 Si–Si of 2.41 to 2.45 Å. The slab has 29 Å of the semiconductor under 17 Å of the contact. The contact's far face is held on the strained crystal's sites, and is bare. The clean slab is calculated without spin, though r²SCAN would give that face moments of up to 0.5 μB an atom. Hydrogen closes every bond of the semiconductor's far face. The learned potential PET-MAD searched over where each crystal ends and how the two lie, with single atoms of Ti and Si added or removed, and r²SCAN relaxed 10 of its lowest structures. The lowest of those was taken. Short anneals with that potential then found no lower arrangement of the same atoms. The search may have missed a lower structure, and kept only abrupt ones, so any mixing or further reaction of the two crystals is left out. The structure wasn't compared with a measured one.", "definitions": "The segregation energy is that of the cell with Ni on the lowest site found at the interface, less that with it on the lowest found in one side's interior, both in place of Ti. It is negative where the dopant prefers the interface, which reaches from about 3.4 Å under the boundary to 4.2 Å over it. The boundary is the height at which Si, below, meets C54-TiSi₂. The energies in sites count from that lowest site at the interface. Every cell is neutral and has one dopant, so in an interior too the dopants form a sheet. Its carriers can pass to the other side, 1 to 2 nm away, so that reference isn't a bulk crystal's at a set Fermi level. The shift is the doped cell's barrier for electrons less the clean cell's, from the electrostatic potential at the deep atoms of each side, so that it includes any band bending in the first 1 to 2 nm. The barrier for holes changes by as much the other way. A barrier lies between the Fermi level and a band edge of bulk Si, and is negative where the Fermi level is in that band. Ni was also tried in place of Si or as an interstitial, with DFT only where the potential put that near the lowest. Sites that replace different atoms are compared at the chemical potentials that the crystals Si and TiSi₂ set.", "warnings": ["In r²SCAN the fit leaves C54-TiSi₂ under a mean tension of 5.6 GPa, which can move a misfitting dopant's energy there by tenths of an eV from a relaxed film's.", "Some of these results are doubtful; see the notes after them."], "dopant_density_in_1e14_per_cm2": 1.35, "segregation_energy_eV": {"from the interior of C54-TiSi₂": {"r2SCAN": -1.31, "HSE06": -1.49}}, "electron_barrier_shift_eV": {"r2SCAN": 0.1, "HSE06": 0.13}, "lowest_site_at_the_interface": {"relaxed_in": "r2SCAN", "place": "the first atomic layer of C54-TiSi₂", "sort": "in place of Ti", "height_over_the_boundary_A": 0.5, "neighbours": "7 Si at 2.22 to 2.83 Å and 1 Ti at 3.01 Å", "replaces_atom": 151, "moved_off_that_site_A": 0.6}, "barriers_eV": {"r2SCAN": {"clean": {"for electrons": 0.27, "for holes": 0.51}, "doped": {"for electrons": 0.37, "for holes": 0.41}}, "HSE06": {"clean": {"for electrons": 0.38, "for holes": 0.77}, "doped": {"for electrons": 0.51, "for holes": 0.64}}}, "at_a_lower_density_in_r2SCAN": {"dopant_density_in_1e14_per_cm2": 0.67, "segregation_energy_eV": {"from the interior of C54-TiSi₂": -1.39}, "electron_barrier_shift_eV": 0.04, "neighbours_at_the_interface": "8 Si at 2.22 to 2.92 Å and 1 Ti at 3.08 Å"}, "over_all_sorts_of_site_in_r2SCAN": {"lowest_sort": {"at the interface": "in place of Si", "inside Si": "as an interstitial", "inside C54-TiSi₂": "as an interstitial"}, "segregation_energy_eV": {"from the interior of Si": -2.64, "from the interior of C54-TiSi₂": -1.67}, "electron_barrier_shift_eV": 0.19}, "sites": [{"relaxed_in": "r2SCAN", "place": "the interior of Si", "sort": "as an interstitial", "height_over_the_boundary_A": -14.2, "neighbours": "6 Si at 2.29 to 2.36 Å", "counts_as_the_interface": false, "energy_eV": {"r2SCAN": 1.38}}, {"relaxed_in": "r2SCAN", "place": "the interior of Si", "sort": "as an interstitial", "height_over_the_boundary_A": -12.8, "neighbours": "6 Si at 2.29 to 2.36 Å", "counts_as_the_interface": false, "energy_eV": {"r2SCAN": 1.38}}, {"relaxed_in": "r2SCAN", "place": "the first atomic layer of Si", "sort": "in place of Si", "height_over_the_boundary_A": 0.5, "neighbours": "6 Si at 2.30 to 2.41 Å and 2 Ti at 3.11 Å", "replaces_atom": 105, "counts_as_the_interface": true, "energy_eV": {"r2SCAN": -1.27, "HSE06": -1.04}, "electron_barrier_shift_eV": {"r2SCAN": 0.19, "HSE06": 0.23}}, {"relaxed_in": "r2SCAN", "place": "the first atomic layer of C54-TiSi₂", "sort": "in place of Ti", "height_over_the_boundary_A": 0.5, "neighbours": "7 Si at 2.22 to 2.83 Å and 1 Ti at 3.01 Å", "replaces_atom": 151, "moved_off_that_site_A": 0.6, "counts_as_the_interface": true, "energy_eV": {"r2SCAN": 0.0, "HSE06": 0.0}, "electron_barrier_shift_eV": {"r2SCAN": 0.1, "HSE06": 0.13}}, {"relaxed_in": "r2SCAN", "place": "the second atomic layer of C54-TiSi₂", "sort": "in place of Ti", "height_over_the_boundary_A": 1.8, "neighbours": "7 Si at 2.25 to 2.77 Å and 2 Ti at 3.00 to 3.19 Å", "replaces_atom": 136, "moved_off_that_site_A": 0.7, "largest_move_of_another_atom_A": 0.7, "counts_as_the_interface": true, "energy_eV": {"r2SCAN": 0.15, "HSE06": 0.29}, "electron_barrier_shift_eV": {"r2SCAN": -0.03, "HSE06": -0.03}}, {"relaxed_in": "r2SCAN", "place": "the third atomic layer of C54-TiSi₂", "sort": "in place of Ti", "height_over_the_boundary_A": 2.9, "neighbours": "8 Si at 2.37 to 2.65 Å and 4 Ti at 3.15 to 3.31 Å", "replaces_atom": 137, "moved_off_that_site_A": 0.5, "counts_as_the_interface": true, "energy_eV": {"r2SCAN": 0.78}, "electron_barrier_shift_eV": {"r2SCAN": -0.01}}, {"relaxed_in": "r2SCAN", "place": "the interior of C54-TiSi₂", "sort": "as an interstitial", "height_over_the_boundary_A": 6.0, "neighbours": "4 Si at 2.08 to 2.18 Å and 5 Ti at 2.64 to 2.93 Å", "counts_as_the_interface": false, "energy_eV": {"r2SCAN": 0.5}}, {"relaxed_in": "r2SCAN", "place": "the interior of C54-TiSi₂", "sort": "in place of Ti", "height_over_the_boundary_A": 8.3, "neighbours": "10 Si at 2.51 to 3.08 Å and 4 Ti at 3.24 to 3.32 Å", "replaces_atom": 155, "counts_as_the_interface": false, "energy_eV": {"r2SCAN": 1.31, "HSE06": 1.49}}, {"relaxed_in": "r2SCAN", "place": "the interior of C54-TiSi₂", "sort": "in place of Ti", "height_over_the_boundary_A": 9.5, "neighbours": "10 Si at 2.51 to 3.07 Å and 4 Ti at 3.26 to 3.29 Å", "replaces_atom": 183, "counts_as_the_interface": false, "energy_eV": {"r2SCAN": 1.33}}, {"relaxed_in": "r2SCAN", "place": "the interior of C54-TiSi₂", "sort": "as an interstitial", "height_over_the_boundary_A": 10.8, "neighbours": "4 Si at 2.08 to 2.18 Å and 5 Ti at 2.61 to 2.95 Å", "counts_as_the_interface": false, "energy_eV": {"r2SCAN": 0.4}}], "change_in_an_electrons_potential_energy": {"about": "In r²SCAN, with the dopant on that lowest site: the median over the other atoms in slices of 4 Å, against the deep atoms of Si.", "height_over_the_boundary_A": [-29, -26, -22, -18, -14, -10, -6, -2, 2, 6, 10, 14, 17], "eV": [0.0, 0.0, 0.0, 0.0, 0.0, 0.0, 0.01, -0.01, -0.12, -0.11, -0.1, -0.1, -0.09]}, "structures": {"about": "Cartesian positions in Å, both relaxed in r²SCAN. The doped one has the lowest site at the interface, and began from PET-MAD's relaxed structure. Atoms count from 1.", "cell": [[3.8496, 7.6993, 0.0], [-7.6993, 3.8496, 0.0], [0.0, 0.0, 59.586]], "boundary_z": 36.43, "held_atoms": [1, 2, 9, 10, 17, 18, 25, 26, 33, 34, 41, 42, 43, 44, 45, 46, 47, 48, 49, 50, 173, 174, 175, 176, 177, 178, 200, 201, 202, 203, 204, 205], "clean": ["Si -3.531 3.839 7.873", "Si -3.879 5.763 9.159", "Si -1.948 1.913 10.519", "Si -1.911 3.838 11.879", "Si -3.836 11.537 13.239", "Si 0.011 1.913 14.600", "Si -1.914 9.612 15.961", "Si -5.763 3.837 17.322", "Si -3.531 7.689 7.875", "Si -3.879 9.614 9.160", "Si -1.949 5.763 10.519", "Si -1.911 7.688 11.878", "Si 0.014 3.838 13.239", "Si 0.011 5.762 14.600", "Si -5.763 5.762 15.961", "Si -5.763 7.687 17.322", "Si -7.380 3.839 7.875", "Si -0.028 1.913 9.161", "Si -1.948 9.613 10.519", "Si -5.760 3.838 11.879", "Si 0.014 7.687 13.239", "Si 0.011 9.612 14.600", "Si 1.936 5.762 15.961", "Si 1.936 7.686 17.322", "Si 0.321 3.838 7.875", "Si -0.029 5.763 9.159", "Si -5.798 5.763 10.520", "Si -5.761 7.688 11.879", "Si -3.836 3.838 13.240", "Si -3.839 5.763 14.600", "Si -1.914 1.912 15.961", "Si -1.913 3.837 17.321", "Si 0.317 7.688 7.872", "Si -0.027 9.613 9.159", "Si 1.900 5.764 10.519", "Si 1.938 7.688 11.879", "Si -3.836 7.688 13.239", "Si -3.838 9.612 14.600", "Si -1.914 5.762 15.961", "Si -1.913 7.687 17.322", "H -2.058 3.840 7.670", "H -4.098 3.837 6.500", "H -4.095 7.688 6.501", "H -2.058 7.689 7.674", "H -5.907 3.838 7.671", "H 3.602 7.690 6.502", "H -0.246 3.837 6.502", "H 1.794 3.838 7.672", "H 1.790 7.686 7.668", "H -0.251 7.690 6.500", "Si 0.012 7.686 18.684", "Si 0.012 9.612 20.044", "Si 1.936 5.760 21.405", "Si 1.936 7.684 22.766", "Si -3.835 7.686 24.127", "Si -3.837 9.610 25.489", "Si -1.905 5.751 26.850", "Si -1.908 7.671 28.208", "Si 0.021 3.839 29.586", "Si -3.837 3.837 18.683", "Si -3.837 5.761 20.044", "Si -1.913 1.911 21.406", "Si -1.912 3.836 22.767", "Si -3.840 11.534 24.127", "Si 0.008 1.909 25.487", "Si -1.916 9.605 26.854", "Si -5.755 3.841 28.201", "Si 0.012 7.683 29.579", "Si -3.838 7.686 18.683", "Si -3.838 9.611 20.044", "Si -1.913 5.761 21.406", "Si -1.911 7.687 22.766", "Si 0.015 3.834 24.127", "Si 0.018 5.758 25.489", "Si -5.761 5.760 26.838", "Si -5.768 7.680 28.202", "Si -3.844 3.828 29.583", "Si -3.838 11.536 18.683", "Si 0.012 1.912 20.044", "Si -1.912 9.611 21.405", "Si -5.764 3.837 22.766", "Si 0.012 7.685 24.130", "Si 0.008 9.612 25.489", "Si 1.941 5.765 26.854", "Si 1.934 7.698 28.210", "Si -3.843 7.651 29.551", "Si 0.011 3.836 18.683", "Si 0.012 5.761 20.044", "Si -5.762 5.761 21.404", "Si -5.760 7.684 22.766", "Si -3.839 3.836 24.126", "Si -3.831 5.761 25.487", "Si -1.919 1.918 26.850", "Si -1.911 3.834 28.227", "Si -7.679 3.871 29.552", "Si 0.011 5.763 30.950", "Si -5.757 5.755 32.384", "Si -5.655 7.774 33.661", "Si -3.944 3.662 35.020", "Si -4.582 5.644 36.228", "Si 0.014 9.603 30.949", "Si 1.999 5.780 32.226", "Si 2.007 7.657 33.621", "Si -3.801 7.712 35.158", "Si -3.839 9.612 36.748", "Si -3.857 5.744 30.957", "Si -1.898 1.907 32.310", "Si -1.922 3.835 33.662", "Si 3.833 7.658 35.160", "Si 0.685 2.072 36.230", "Si -3.834 9.611 30.833", "Si -1.931 5.760 32.307", "Si -1.978 7.708 33.617", "Si 0.112 4.029 34.951", "Si -0.353 5.997 36.362", "Si 0.034 1.926 30.965", "Si -1.970 9.592 32.232", "Si -5.851 3.742 33.677", "Si 0.014 7.683 34.804", "Si 0.394 9.356 36.374", "Ti -2.752 6.849 37.665", "Ti -5.762 5.777 38.760", "Si 1.625 6.012 37.725", "Si -0.051 3.373 38.125", "Si -2.544 2.439 38.929", "Si -1.269 5.300 38.936", "Ti -4.808 2.893 40.024", "Ti -3.836 9.631 41.186", "Si -0.351 2.052 40.127", "Si 2.253 7.442 40.070", "Si -0.561 6.504 41.273", "Si 0.587 8.920 41.274", "Ti -2.869 6.760 42.425", "Si 1.619 6.043 42.448", "Si 0.325 3.584 42.434", "Ti -1.080 0.867 37.678", "Ti 0.019 7.718 38.804", "Si -3.754 4.366 38.090", "Si -1.603 9.394 37.723", "Si -4.512 8.205 38.916", "Si -3.165 11.054 38.918", "Ti 0.992 4.835 40.039", "Ti -1.911 3.861 41.201", "Si -2.228 7.977 40.060", "Si -3.476 5.657 40.122", "Si -6.337 4.548 41.267", "Si -5.185 7.016 41.266", "Ti -0.953 0.960 42.428", "Si -4.145 4.136 42.434", "Si -1.593 9.377 42.445", "Ti -1.884 3.823 36.472", "Ti -5.761 5.784 43.600", "Si -2.524 2.618 43.611", "Si -1.297 5.104 43.611", "Ti -4.798 2.901 44.789", "Ti -3.836 9.634 45.983", "Si -0.323 2.212 44.799", "Si 2.271 7.431 44.808", "Si -0.603 6.457 45.992", "Si 0.631 8.962 45.993", "Ti -2.872 6.744 47.177", "Ti -5.760 5.784 48.353", "Si 1.600 6.068 47.183", "Si 0.354 3.576 47.178", "Si -2.526 2.635 48.361", "Si -1.295 5.084 48.361", "Ti -4.799 2.898 49.555", "Ti -3.835 9.633 50.735", "Si -0.326 2.189 49.562", "Si 2.277 7.450 49.563", "Si -0.602 6.476 50.767", "Si 0.631 8.942 50.768", "Ti -2.873 6.745 51.897", "Ti -5.760 5.783 53.086", "Si 1.596 6.060 51.897", "Si 0.357 3.582 51.898", "Si -2.529 2.619 53.086", "Si -1.290 5.097 53.085", "Ti 0.013 7.712 43.602", "Si -4.449 8.388 43.618", "Si -3.224 10.879 43.618", "Ti 0.976 4.818 44.790", "Ti -1.911 3.860 45.987", "Si -2.244 7.988 44.808", "Si -3.498 5.507 44.798", "Si -6.380 4.536 45.990", "Si -5.141 7.033 45.989", "Ti -0.950 0.975 47.177", "Ti 0.014 7.709 48.352", "Si -4.176 4.143 47.178", "Si -1.573 9.350 47.183", "Si -4.449 8.405 48.363", "Si -3.222 10.862 48.363", "Ti 0.977 4.819 49.555", "Ti -1.911 3.859 50.736", "Si -2.249 7.967 49.563", "Si -3.495 5.529 49.562", "Si -6.375 4.555 50.769", "Si -5.145 7.012 50.770", "Ti -0.948 0.971 51.897", "Ti 0.014 7.708 53.086", "Si -4.179 4.135 51.897", "Si -1.568 9.356 51.898", "Si -4.454 8.393 53.086", "Si -3.215 10.872 53.085"], "doped": ["Si -3.531 3.839 7.979", "Si -3.879 5.763 9.266", "Si -1.949 1.907 10.624", "Si -1.914 3.830 11.981", "Si -3.840 11.524 13.340", "Si 0.005 1.899 14.699", "Si -1.920 9.593 16.058", "Si -5.771 3.817 17.418", "Si -3.531 7.689 7.982", "Si -3.879 9.614 9.267", "Si -1.950 5.756 10.623", "Si -1.914 7.680 11.981", "Si 0.010 3.825 13.340", "Si 0.005 5.749 14.699", "Si -5.770 5.743 16.058", "Si -5.771 7.667 17.418", "Si -7.380 3.839 7.981", "Si -0.028 1.913 9.267", "Si -1.949 9.607 10.623", "Si -5.764 3.830 11.982", "Si 0.010 7.675 13.340", "Si 0.005 9.598 14.699", "Si 1.929 5.743 16.058", "Si 1.928 7.666 17.418", "Si 0.321 3.838 7.982", "Si -0.029 5.763 9.265", "Si -5.799 5.756 10.624", "Si -5.764 7.680 11.981", "Si -3.839 3.825 13.340", "Si -3.844 5.749 14.699", "Si -1.920 1.893 16.058", "Si -1.921 3.817 17.417", "Si 0.317 7.688 7.979", "Si -0.027 9.613 9.265", "Si 1.899 5.757 10.624", "Si 1.935 7.680 11.982", "Si -3.840 7.675 13.340", "Si -3.844 9.598 14.699", "Si -1.920 5.744 16.058", "Si -1.921 7.667 17.418", "H -2.058 3.840 7.777", "H -4.098 3.837 6.607", "H -4.095 7.688 6.608", "H -2.058 7.689 7.781", "H -5.907 3.838 7.778", "H 3.602 7.690 6.609", "H -0.246 3.837 6.609", "H 1.794 3.838 7.778", "H 1.790 7.686 7.774", "H -0.251 7.690 6.606", "Si 0.003 7.661 18.778", "Si 0.001 9.585 20.136", "Si 1.925 5.729 21.496", "Si 1.922 7.652 22.854", "Si -3.849 7.648 24.213", "Si -3.853 9.571 25.573", "Si -1.920 5.708 26.934", "Si -1.925 7.627 28.291", "Si 0.006 3.784 29.661", "Si -3.846 3.812 18.776", "Si -3.848 5.735 20.136", "Si -1.924 1.880 21.496", "Si -1.926 3.803 22.855", "Si -3.854 11.497 24.213", "Si -0.009 1.871 25.573", "Si -1.933 9.561 26.935", "Si -5.777 3.793 28.282", "Si -0.006 7.634 29.661", "Si -3.847 7.662 18.777", "Si -3.848 9.585 20.137", "Si -1.924 5.730 21.496", "Si -1.924 7.654 22.855", "Si 0.001 3.797 24.213", "Si 0.003 5.719 25.574", "Si -5.778 5.715 26.921", "Si -5.782 7.633 28.282", "Si -3.868 3.782 29.662", "Si -3.847 11.511 18.777", "Si 0.001 1.885 20.135", "Si -1.924 9.580 21.496", "Si -5.777 3.805 22.854", "Si -0.001 7.648 24.216", "Si -0.009 9.574 25.573", "Si 1.926 5.721 26.937", "Si 1.915 7.653 28.291", "Si -3.859 7.600 29.634", "Si 0.002 3.812 18.776", "Si 0.001 5.734 20.136", "Si -5.774 5.730 21.493", "Si -5.774 7.651 22.854", "Si -3.853 3.799 24.212", "Si -3.847 5.722 25.572", "Si -1.938 1.876 26.934", "Si -1.931 3.791 28.310", "Si -7.701 3.819 29.634", "Si -0.008 5.706 31.021", "Si -5.782 5.713 32.482", "Si -5.759 7.738 33.781", "Si -3.869 3.613 35.127", "Si -4.562 5.599 36.217", "Si -0.002 9.557 31.025", "Si 1.970 5.714 32.307", "Si 1.983 7.603 33.676", "Si -3.830 7.664 35.175", "Si -3.837 9.550 36.788", "Si -3.888 5.692 31.041", "Si -1.909 1.865 32.381", "Si -1.929 3.773 33.775", "Si 3.827 7.559 35.191", "Si 0.798 1.931 36.248", "Si -3.859 9.558 30.915", "Si -1.951 5.678 32.369", "Si -2.012 7.641 33.644", "Si 0.000 3.885 35.159", "Si -0.352 5.977 36.433", "Si 0.024 1.873 31.044", "Si -1.988 9.552 32.300", "Si -5.816 3.686 33.764", "Si -0.032 7.625 34.832", "Si 0.406 9.311 36.377", "Ti -2.778 6.905 37.694", "Ti -5.736 5.795 38.798", "Si 1.634 6.024 37.769", "Si -0.049 3.332 38.076", "Si -2.496 2.457 38.984", "Si -1.267 5.342 38.983", "Ti -4.774 2.933 40.004", "Ti -3.826 9.657 41.188", "Si -0.315 2.094 40.153", "Si 2.266 7.474 40.073", "Si -0.539 6.533 41.285", "Si 0.598 8.939 41.279", "Ti -2.854 6.785 42.434", "Si 1.631 6.062 42.455", "Si 0.334 3.605 42.453", "Ti -1.074 0.870 37.696", "Ti 0.027 7.750 38.793", "Si -3.693 4.406 38.118", "Si -1.594 9.409 37.754", "Si -4.512 8.222 38.939", "Si -3.149 11.079 38.913", "Ti 0.977 4.821 40.026", "Ti -1.898 3.881 41.219", "Si -2.215 7.996 40.063", "Si -3.461 5.688 40.154", "Si -6.326 4.552 41.278", "Si -5.175 7.040 41.286", "Ti -0.944 0.972 42.434", "Si -4.133 4.149 42.448", "Si -1.583 9.395 42.450", "Ni -1.766 4.173 36.940", "Ti -5.752 5.797 43.610", "Si -2.510 2.634 43.618", "Si -1.291 5.121 43.619", "Ti -4.789 2.915 44.790", "Ti -3.831 9.645 45.992", "Si -0.317 2.223 44.807", "Si 2.277 7.444 44.815", "Si -0.596 6.470 45.996", "Si 0.638 8.974 45.998", "Ti -2.866 6.756 47.181", "Ti -5.757 5.793 48.355", "Si 1.604 6.077 47.186", "Si 0.361 3.589 47.181", "Si -2.521 2.645 48.364", "Si -1.293 5.092 48.365", "Ti -4.794 2.905 49.557", "Ti -3.834 9.639 50.737", "Si -0.322 2.197 49.566", "Si 2.279 7.456 49.563", "Si -0.599 6.485 50.767", "Si 0.631 8.941 50.769", "Ti -2.873 6.745 51.897", "Ti -5.760 5.783 53.086", "Si 1.596 6.060 51.897", "Si 0.357 3.582 51.898", "Si -2.529 2.619 53.086", "Si -1.290 5.097 53.085", "Ti 0.023 7.730 43.606", "Si -4.437 8.405 43.626", "Si -3.220 10.892 43.628", "Ti 0.985 4.832 44.792", "Ti -1.905 3.872 45.993", "Si -2.233 8.002 44.814", "Si -3.489 5.523 44.806", "Si -6.374 4.548 45.993", "Si -5.135 7.042 45.993", "Ti -0.943 0.983 47.182", "Ti 0.017 7.718 48.354", "Si -4.173 4.149 47.182", "Si -1.566 9.364 47.185", "Si -4.445 8.415 48.364", "Si -3.218 10.868 48.365", "Ti 0.979 4.824 49.558", "Ti -1.909 3.865 50.736", "Si -2.247 7.972 49.564", "Si -3.494 5.534 49.564", "Si -6.375 4.556 50.770", "Si -5.142 7.020 50.772", "Ti -0.948 0.971 51.897", "Ti 0.014 7.708 53.086", "Si -4.179 4.135 51.897", "Si -1.568 9.356 51.898", "Si -4.454 8.393 53.086", "Si -3.215 10.872 53.085"]}, "notes_on_the_results": {"warnings": ["At the interface r²SCAN puts Ni 1.27 eV lower in place of Si, so the main values aren't those of its lowest site.", "Inside C54-TiSi₂, r²SCAN puts Ni 0.91 eV lower as an interstitial, so the main value from there isn't counted from its lowest site."]}, "run_times": ["r²SCAN relaxation in our DFT code, 31 runs (205 to 206 atoms): 223 to 796 s each on 16 vCPUs (AMD EPYC, Intel Xeon).", "search of the dopant's sites with the learned potential PET-MAD (205 atoms): 654 s on 16 vCPUs (Intel Xeon).", "r²SCAN relaxation in our DFT code, 31 runs (205 to 410 atoms): 339 to 2,061 s each on 32 vCPUs (AMD EPYC).", "r²SCAN single point in our DFT code, 23 runs (2 to 206 atoms): 3 to 680 s each on 16 vCPUs (AMD EPYC).", "HSE06 single point in our DFT code, 10 runs (205 atoms): 206 to 527 s each on 32 vCPUs (AMD EPYC).", "HSE06 single point in our DFT code (2 atoms): 7 s on 16 vCPUs (AMD EPYC).", "HSE06 single point in our DFT code (6 atoms): 100 s on 16 vCPUs (AMD EPYC).", "r²SCAN single point in our DFT code, 3 runs (410 atoms): 261 to 588 s each on 32 vCPUs (AMD EPYC).", "r²SCAN band edges of a bulk crystal in our DFT code, 2 runs (2 atoms): 5 s each on 16 vCPUs (AMD EPYC).", "HSE06 band edges of a bulk crystal in our DFT code (2 atoms): 7 s on 16 vCPUs (AMD EPYC)."]}